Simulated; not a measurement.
{"formula": "SbO2", "space_group": "C2/c", "property": "point defect", "of": {"defect": "C on O's site", "site": ["O", "8f", 0.1924, 0.4483, 0.6761]}, "method": {"name": "DD-RSH-CAM supercell at one k-point, with the atoms held where r²SCAN left them after a search in PBEsol, and corrected for its size", "program": "VASP 6.6.1, with our DFT code for the band gap and the permittivities, and pydefect 0.10.1 for the correction", "known_error": "Four deep acceptors' levels were 0.4 to 1.2 eV deeper than measured."}, "notes": ["Each charge's spin was chosen at a k-point that splits degenerate levels, and in PBEsol unless another came close there, so a higher one may be the true one. Only the nearest neighbours are listed, so longer bonds may be left out.", "The remaining notes are on the crystal's structure and ground state.", "The gap in r²SCAN is typically 20 to 30% too narrow, by our tests."], "caution": "Some of these results are doubtful; see the notes after them.", "values": {"host_band_gap_eV": 4.24, "stable_charges": [4, 3, 2, 0, -1, -2], "transition_levels": [{"charges": "+4/+3", "above_valence_band_eV": 0.76, "below_conduction_band_eV": 3.47}, {"charges": "+3/+2", "above_valence_band_eV": 0.8, "below_conduction_band_eV": 3.44}, {"charges": "+2/0", "above_valence_band_eV": 2.18, "below_conduction_band_eV": 2.06}, {"charges": "0/-1", "above_valence_band_eV": 2.31, "below_conduction_band_eV": 1.93}, {"charges": "-1/-2", "above_valence_band_eV": 2.64, "below_conduction_band_eV": 1.6}]}, "structure": {"cell": {"a": 12.127, "b": 4.864, "c": 5.406, "beta": 104.21}, "sites": [["Sb", "4c", 0.25, 0.25, 0], ["Sb", "4e", 0, 0.2124, 0.25], ["O", "8f", 0.0938, 0.0876, 0.9657], ["O", "8f", 0.1924, 0.4483, 0.6761]], "relaxed_in": "r²SCAN", "starting_structure": "a measured one from the Crystallography Open Database"}, "ground_state": {"method": "r²SCAN", "program": "our DFT code", "energy_above_hull_meV_per_atom": 0, "magnetic_order": "none"}, "notes_on_the_results": {"notes": ["Charges from +4 to −2 were calculated, in a supercell of 72 atoms whose images lie 10.2 Å apart. There, at one mean-value k-point, away from Γ, VASP relaxed 26 defect structures with PBEsol, and then, with r²SCAN, the best at each charge that the defect held. A relaxation stops, often at its first step in the second functional, once it is predicted to gain under 4 meV more in the first or 8 meV in the second, and that gain is counted. One that runs out of steps may have up to 50 meV left. The size correction (after Kumagai and Oba) uses a static permittivity of 12 to 31 by axis. Of two sites it is on the one that is lowest at a charge of −2, by 0.61 eV in PBEsol. Its other charges were started only there, and on another site its levels may differ.", "VASP then ran DD-RSH-CAM on eight of the defect's structures and on the perfect cell, with the atoms held. Those are the states that were stable in r²SCAN or might become so, and the hybrid hasn't tested any other charge. The valence-band top is the perfect cell's highest level, moved by r²SCAN's step from its k-point to the true top, and the gap of 4.2 eV is DD-RSH-CAM's by our DFT code. These values leave out spin–orbit coupling, which hardly changes the ground state's gap. DD-RSH-CAM's share of exact exchange falls from 100% at short range to 21% at long range, which is the inverse of the crystal's electronic permittivity, and is half way between at 0.3 Å.", "As the Fermi level rises through the gap, the defect's charge goes from +4 to +3, then +2, then 0, then −1, then −2. (+4/+3) lies 0.76 eV above the valence-band top and 3.47 eV below the conduction-band bottom. (+3/+2) lies 0.80 eV above the valence-band top and 3.44 eV below the conduction-band bottom. (+2/0) lies 2.18 eV above the valence-band top and 2.06 eV below the conduction-band bottom. It takes more than one electron at once (negative U), and there the charge +1 lies 0.77 eV higher. (0/−1) lies 2.31 eV above the valence-band top and 1.93 eV below the conduction-band bottom. (−1/−2) lies 2.64 eV above the valence-band top and 1.60 eV below the conduction-band bottom.", "Counting from the valence-band top, the study from r²SCAN's energies, in HSE06's gap of 3.5 eV, has (+4/+3) at 0.41 eV; (+3/+2) at 0.48 eV; (+2/0) at 1.56 eV; (0/−1) at 1.69 eV; (−1/−2) at 2.37 eV. That puts (+4/+3) 3.11 eV, (+3/+2) 3.03 eV, (+2/0) 1.95 eV, (0/−1) 1.82 eV and (−1/−2) 1.14 eV below HSE06's conduction-band bottom.", "At a charge of −2, it has 4 Sb at 2.08 to 2.43 Å, where O had 2 Sb at 1.97 Å, and lies 0.4 Å off the site. At a charge of −1, with one unpaired electron and 63% of the atoms' spin on one C, it has 3 Sb at 2.11 to 2.48 Å, where O had 2 Sb at 1.97 Å, and lies 0.4 Å off the site. At a charge of 0, with two unpaired electrons and 65% of the atoms' spin on one C, it has 2 Sb at 2.12 Å, where O had 2 Sb at 1.97 Å. At a charge of +2, it has 1 O at 1.23 Å and 2 Sb at 2.12 to 2.15 Å, where O had 2 Sb at 1.97 Å, and one O atom has moved 2.2 Å towards the defect's site. At a charge of +3, with one unpaired electron and 31% of the atoms' spin on one O, it has 1 O at 1.19 Å, where O had 2 Sb at 1.97 Å (of which 2 Sb are now 2.21 Å away), and one O atom has moved 2.4 Å towards the defect's site.", "At a charge of +2, DD-RSH-CAM leaves a force of 2.6 eV/Å, net of any in the perfect cell, on an atom, so that state might gain up to some tenths of an eV by relaxing.", "The charge +3 is stable by only 0.02 eV, which is within this method's error, so it may not be stable at all. In the study in r²SCAN, the last hole at a charge of +4 is bound hardly more deeply, if at all, than one that traps itself in the perfect crystal, which gains 0.31 eV with its self-interaction avoided. So it may belong or pass to the host, and that charge may not be stable. In our tests on nine oxides of Zn, Cd or main-group metals, DD-RSH-CAM's gap was always wider than the measured one, by 0.7 eV on average. So this gap may be too wide, and levels may lie nearer one edge or both than is given."]}, "run_times": {"this_property": ["Our DFT code, r²SCAN DFPT permittivity and Born charges with their ground state (12 atoms, 100 k-points, further k-points of its own for the field's response): 13 s on 16 vCPUs (AMD EPYC).", "Our DFT code, RPA@r²SCAN dielectric matrix at one q-point with its ground state (12 atoms, 6 k-points, 645 empty bands, 150 eV screening cutoff): 11 s on 16 vCPUs (Intel Xeon).", "Our DFT code, DD-RSH-CAM single point (12 atoms, 60 k-points): 23 s on 16 vCPUs (AMD EPYC).", "Our DFT code, DD-RSH-CAM's screened stand-in single point with band energies (12 atoms, 60 k-points, bands at 3 k-points): 60 s on 16 vCPUs (Intel Xeon).", "Our DFT code, r²SCAN single point (12 atoms, 60 k-points): 4 s on 4 vCPUs (AMD EPYC).", "Our DFT code, HSE06 single point with band energies (12 atoms, 60 k-points, bands at 3 k-points): 2.5 min on 16 vCPUs (Intel Xeon).", "Our DFT code, r²SCAN single point with band energies (12 atoms, 120 k-points, bands at 4 k-points): 8 s on 4 vCPUs (AMD EPYC).", "Our DFT code, r²SCAN DFPT Γ-point phonons, permittivity and Born charges with their ground state (12 atoms, 100 k-points, further k-points of its own for the field's response): 26 s on 16 vCPUs (AMD EPYC).", "pydefect, finite-size charge corrections, 45 runs: 1 to 4 s each on 4 vCPUs, summing to 1.8 min.", "Its runs, timed or not, include those on the perfect crystal, and the semilocal search for the defect's structures."]}}